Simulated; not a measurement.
{"title": "The residual resistivity of Al (fcc) with Ru on sites of Al, 12.0 for each 100 of all its sites", "composition, at.%": {"Al": 88.0, "Ru": 12.0}, "the perfect crystal": "Al (fcc), Fm-3m (225)", "series": ["The residual resistivity of Al (fcc) with Ru on sites of Al", "The residual resistivity of Al (fcc) with defects, about 12 for each 100 of all the crystal's sites", "The residual resistivity of metals with Ru on sites of the host, about 12 for each 100 of all the crystal's sites"], "method": "The Kubo–Greenwood formula, summed by our own script on the levels and velocities of plane-wave PAW DFT in VASP 6.6.1, in r²SCAN, PBEsol and LDA, all on structures that PBEsol relaxed at 400 eV on 2×2×2 k-points. Each method has one self-consistent run on each cell, on 8 other inequivalent k-points, at 400 eV, with a Gaussian smearing of 0.1 eV and the PBE PAW datasets Al and Ru. The runs have no spin, and no moments were tried. A periodic cell conducts perfectly by itself, so each one's conductivity, as a mean over directions, was summed with an added scattering rate η of 0.1 to 0.5 eV (a Lorentzian's half width), and fitted to 1/(ρ + aη) + cη. The result is the cells' mean ρ, and the extrapolation is our own. The atoms are at rest, so it leaves out phonons, as well as grain boundaries, surfaces, spin–orbit coupling and localisation beyond the cell.", "structures found by": "Three supercells of different shapes each had 208 Al sites. In each, 25 random Al atoms were replaced by Ru. Each cell was shaken and relaxed on the learned potential PET-MAD, and PBEsol then relaxed its atoms and its cell. The disorder is frozen in, and wasn't annealed. We didn't calculate whether the crystal would hold so much, or would hold it in this form, so a real film may instead have other defects, clusters or a second phase.", "our tests": "We compared about 680 of our results with about 3 defects for each 100 sites, in PBEsol, with the dilute limit by another method and program, which they needn't match exactly. In hosts with ample carriers, about 530 defects with no spin gave a median of 0.99 times that limit, with four fifths between 0.78 and 1.22 times, and all between 0.3 and 2.5. Another 70 weak scatterers, whose limit is under 5 µΩ·cm, gave 0.8 to 2.3 times, and 34 that were run with spin 0.2 to 1.9. In semimetals and other hosts with few carriers, 46 gave 0.1 to 3.3 times. That leaves out the cases that we call unresolved and ten whose guests lay in another place, and no larger amount was compared. The functionals share these errors, so their spread is no bound on them.", "lab check": "This method narrowly passed its lab check on crystals. r²SCAN (or PBEsol, for three with moments) was off by a factor of 1.32 on average, where our limit for passing is 1.35, against the measured residual resistivities of 21 crystals with 2 to 26% of vacancies or solutes. It gave 0.6 to 1.3 times the measured value, but 3.5 times for one nitride whose perfect crystal is unstable. It put in the right order all ten pairs that differ only in amount, and whose measured values differ by over 20%. None had interstitials or exchanged atoms, and none was of NiAl, TiN, Ru, Mo, Rh or Ir.", "results": {"r²SCAN": {"the residual resistivity, in µΩ·cm": 71.4, "the same from each cell alone, µΩ·cm": [68.2, 73.4, 72.7], "the same from η of 0.2 to 0.6 eV, µΩ·cm": 73.5, "the same for the perfect crystal, which should give zero, µΩ·cm": 0.0, "states at the Fermi level, per eV and atom": 0.35, "the perfect crystal's states there": 0.41}, "PBEsol": {"the residual resistivity, in µΩ·cm": 69.5, "the same from each cell alone, µΩ·cm": [66.0, 71.6, 70.7], "the same from η of 0.2 to 0.6 eV, µΩ·cm": 71.4, "the same for the perfect crystal, which should give zero, µΩ·cm": 0.1, "states at the Fermi level, per eV and atom": 0.37, "the perfect crystal's states there": 0.43}, "LDA": {"the residual resistivity, in µΩ·cm": 69.0, "the same from each cell alone, µΩ·cm": [65.4, 71.3, 70.4], "the same from η of 0.2 to 0.6 eV, µΩ·cm": 70.9, "the same for the perfect crystal, which should give zero, µΩ·cm": 0.1, "states at the Fermi level, per eV and atom": 0.37, "the perfect crystal's states there": 0.42}}, "the methods' range, as % of their mean": 3, "the resistivity over the number of defects for each 100 of all the sites, µΩ·cm": {"r²SCAN": 5.9, "PBEsol": 5.8, "LDA": 5.7}, "each element's rough share of the states at the Fermi level within the atoms' spheres, in r²SCAN, %": {"Al": 43, "Ru": 57}, "the relaxed cells, in PBEsol": {"density, g/cm³": 3.91, "the perfect crystal's density, g/cm³": 2.76, "swelling over the perfect crystal with as many sites, % by volume (unsure by 0.5 points or more)": -6.0, "the largest principal strain of any cell against the perfect crystal, at equal volumes, % (unsure by up to 2 points)": 0.7, "rms move of the atoms from their sites, Å": 0.14, "shortest and typical distance from an atom of the first element to the nearest of the second, Å": {"Ru–Ru": [2.9, 3.08], "Ru–Al": [2.49, 2.61], "Al–Al": [2.54, 2.7]}}, "the first cell": {"vectors, Å": [[3.914, -9.873, 9.832], [3.897, -7.905, -11.798], [13.74, 5.956, 0.016]], "atoms, Å": [["Al", 17.61, -3.92, -9.88], ["Al", 17.77, -5.86, -7.84], ["Al", 17.71, -7.78, -5.84], ["Al", 11.84, -4.0, 7.77], ["Al", 17.69, -9.92, -3.87], ["Al", 19.58, -7.92, -3.85], ["Al", 17.57, -11.91, -1.91], ["Al", 11.84, -5.94, -9.9], ["Al", 13.41, -3.83, -9.86], ["Al", 15.63, -2.03, -9.88], ["Al", 9.72, -9.89, -7.82], ["Al", 11.77, -7.95, -7.86], ["Al", 13.65, -5.79, -7.87], ["Al", 15.69, -3.86, -7.82], ["Al", 9.71, -11.82, -5.89], ["Al", 11.74, -9.88, -5.82], ["Al", 13.71, -7.81, -5.85], ["Al", 15.7, -5.81, -5.96], ["Al", 18.0, -3.93, -6.0], ["Al", 9.72, -13.9, -3.93], ["Al", 11.77, -11.95, -3.84], ["Al", 13.79, -9.92, -3.88], ["Al", 15.73, -7.78, -3.92], ["Al", 17.71, -5.86, -3.86], ["Al", 9.86, -15.76, -1.81], ["Al", 11.75, -13.92, -1.7], ["Al", 13.85, -11.97, -1.92], ["Al", 15.7, -9.91, -1.94], ["Al", 17.63, -7.88, -1.95], ["Al", 17.65, -9.89, -0.02], ["Al", 19.54, -7.92, -0.06], ["Al", 5.9, -7.96, -9.9], ["Al", 10.16, -3.89, -9.84], ["Al", 7.7, -7.91, -7.91], ["Al", 9.8, -5.94, -7.99], ["Al", 13.53, -2.02, -7.88], ["Al", 15.69, 0.02, -7.77], ["Al", 7.44, -9.86, -6.07], ["Al", 9.7, -7.9, -5.93], ["Al", 11.69, -5.9, -5.88], ["Al", 13.64, -3.91, -5.89], ["Al", 15.73, -1.99, -5.9], ["Al", 7.77, -11.85, -3.9], ["Al", 9.61, -9.88, -3.95], ["Al", 11.75, -7.91, -3.85], ["Al", 13.73, -5.84, -3.87], ["Al", 15.79, -3.91, -3.95], ["Al", 7.77, -13.92, -1.93], ["Al", 9.72, -11.88, -1.93], ["Al", 11.78, -9.94, -1.95], ["Al", 13.81, -7.86, -1.98], ["Al", 17.64, -3.88, -1.95], ["Al", 7.73, -15.8, 0.0], ["Al", 11.69, -11.85, 0.0], ["Al", 13.78, -9.89, -0.05], ["Al", 15.67, -7.83, -0.03], ["Al", 17.61, -5.93, -0.04], ["Al", 13.8, -11.9, 1.9], ["Al", 15.61, -9.86, 2.02], ["Al", 17.65, -7.92, 2.04], ["Al", 4.04, -7.93, -7.87], ["Al", 5.92, -5.88, -8.04], ["Al", 7.79, -4.04, -8.11], ["Al", 7.68, -5.95, -5.85], ["Al", 9.7, -4.03, -5.95], ["Al", 11.58, -2.0, -5.83], ["Al", 13.73, -0.02, -5.89], ["Al", 5.92, -9.92, -3.87], ["Al", 7.66, -7.88, -3.98], ["Al", 9.72, -5.87, -3.86], ["Al", 11.67, -3.88, -3.79], ["Al", 13.66, -1.93, -3.88], ["Al", 15.75, 0.06, -3.98], ["Al", 5.94, -11.78, -1.87], ["Al", 9.69, -7.97, -2.03], ["Al", 11.69, -5.87, -1.94], ["Al", 13.81, -3.9, -1.96], ["Al", 15.82, -1.86, -1.99], ["Al", 7.81, -11.89, -0.01], ["Al", 9.7, -9.86, -0.05], ["Al", 11.73, -7.89, -0.08], ["Al", 13.78, -5.86, -0.08], ["Al", 15.77, -3.9, -0.06], ["Al", 7.82, -13.88, 2.0], ["Al", 9.76, -11.9, 1.94], ["Al", 11.8, -9.88, 1.98], ["Al", 13.68, -7.88, 2.03], ["Al", 15.69, -5.92, 2.06], ["Al", 17.67, -3.94, 1.89], ["Al", 15.54, -7.91, 3.99], ["Al", 17.68, -5.96, 4.01], ["Al", 4.13, -5.88, -5.87], ["Al", 6.01, -3.93, -5.8], ["Al", 7.88, -1.97, -5.91], ["Al", 4.14, -7.84, -4.08], ["Al", 7.72, -3.89, -3.61], ["Al", 9.66, -1.96, -3.78], ["Al", 11.58, -0.01, -3.92], ["Al", 13.71, 1.9, -3.96], ["Al", 5.89, -7.89, -1.95], ["Al", 7.69, -5.83, -1.94], ["Al", 11.42, -1.89, -1.83], ["Al", 13.71, 0.03, -1.92], ["Al", 5.88, -9.83, -0.06], ["Al", 7.84, -7.9, -0.08], ["Al", 9.72, -5.89, -0.1], ["Al", 11.65, -3.88, -0.08], ["Al", 13.71, -1.95, -0.09], ["Al", 15.79, -0.01, -0.03], ["Al", 5.88, -11.91, 2.04], ["Al", 7.82, -9.87, 2.03], ["Al", 9.82, -7.92, 1.96], ["Al", 11.72, -5.91, 1.96], ["Al", 13.74, -3.93, 1.89], ["Al", 15.76, -2.0, 1.92], ["Al", 7.84, -11.94, 4.02], ["Al", 9.83, -9.85, 4.04], ["Al", 11.76, -7.91, 4.11], ["Al", 13.68, -5.78, 4.09], ["Al", 15.73, -3.95, 3.99], ["Al", 13.7, -7.84, 5.92], ["Al", 15.69, -5.84, 5.89], ["Al", 4.07, -4.03, -3.87], ["Al", 5.94, -1.99, -3.76], ["Al", 7.93, 0.03, -3.84], ["Al", 4.08, -5.9, -1.99], ["Al", 11.71, 2.11, -1.96], ["Al", 13.68, 4.04, -1.95], ["Al", 5.85, -5.87, 0.01], ["Al", 7.95, -3.67, -0.32], ["Al", 11.61, 0.05, -0.03], ["Al", 13.62, 2.07, -0.02], ["Al", 5.8, -7.91, 1.93], ["Al", 7.86, -5.93, 1.95], ["Al", 9.8, -3.93, 1.98], ["Al", 11.79, -1.98, 1.98], ["Al", 13.74, 0.04, 1.92], ["Al", 5.82, -9.87, 4.01], ["Al", 7.84, -7.91, 4.01], ["Al", 9.89, -6.02, 4.12], ["Al", 11.82, -3.94, 4.11], ["Al", 13.78, -1.98, 4.01], ["Al", 15.68, -0.04, 4.0], ["Al", 5.82, -11.91, 5.89], ["Al", 7.89, -9.88, 5.93], ["Al", 15.72, -2.08, 5.94], ["Al", 11.8, -7.78, 7.76], ["Al", 13.72, -5.75, 7.76], ["Al", 15.67, -3.94, 7.93], ["Al", 1.91, -3.96, -1.95], ["Al", 3.92, -1.98, -2.02], ["Al", 5.96, 0.11, -1.99], ["Al", 3.91, -3.88, -0.02], ["Al", 5.94, -1.93, -0.13], ["Al", 8.05, -0.09, -0.18], ["Al", 9.78, 2.19, -0.11], ["Al", 3.92, -5.95, 1.97], ["Al", 5.91, -3.93, 1.98], ["Al", 7.89, -2.0, 1.94], ["Al", 9.83, 0.01, 2.0], ["Al", 11.65, 2.17, 1.9], ["Al", 3.87, -7.99, 4.02], ["Al", 5.82, -5.95, 3.98], ["Al", 7.89, -3.99, 3.97], ["Al", 9.87, -1.99, 4.07], ["Al", 11.81, 0.07, 3.96], ["Al", 5.76, -7.98, 5.92], ["Al", 7.83, -5.96, 5.91], ["Al", 9.84, -3.97, 5.96], ["Al", 11.88, -1.93, 5.97], ["Al", 5.82, -9.84, 7.83], ["Al", 7.87, -7.86, 7.83], ["Al", 9.9, -5.99, 7.78], ["Al", 2.0, -1.91, -0.11], ["Al", 4.0, 0.05, -0.01], ["Al", 6.01, 2.03, 0.06], ["Al", 1.93, -3.94, 1.87], ["Al", 3.92, -2.03, 1.97], ["Al", 5.92, -0.02, 1.94], ["Al", 3.73, -3.94, 4.0], ["Al", 3.83, -5.91, 5.93], ["Al", 3.83, -7.97, 7.9], ["Al", 21.49, -11.8, -1.91], ["Ru", 15.66, -13.83, -2.13], ["Ru", 19.6, -9.87, -1.95], ["Ru", 15.71, -11.64, 0.03], ["Ru", 7.92, -6.09, -9.84], ["Ru", 5.84, -9.94, -8.16], ["Ru", 11.67, -4.05, -7.72], ["Ru", 5.88, -11.96, -5.74], ["Ru", 15.68, -5.81, -2.04], ["Ru", 9.64, -13.75, -0.02], ["Ru", 5.88, -7.83, -6.03], ["Ru", 7.83, -9.86, -2.0], ["Ru", 13.62, -9.94, 3.88], ["Ru", 5.97, -5.91, -3.86], ["Ru", 9.84, -4.03, -2.0], ["Ru", 17.63, -4.02, 5.96], ["Ru", 1.99, -3.99, -5.86], ["Ru", 5.7, -3.89, -1.75], ["Ru", 7.79, -1.78, -2.06], ["Ru", 9.87, 0.28, -1.96], ["Ru", 3.98, -7.85, -0.07], ["Ru", 9.88, -1.93, 0.27], ["Ru", 9.7, -7.97, 5.91], ["Ru", 11.8, -5.9, 5.88], ["Ru", 13.8, -3.78, 5.92], ["Ru", 11.79, 4.02, -0.04]]}, "run_times": ["relaxations with the learned potential PET-MAD, and not DFT, 4 runs (208 atoms): 41 to 74 s each on 4 vCPUs (AMD EPYC, Intel Xeon).", "PBEsol relaxation, in VASP, 4 runs (208 atoms): 243 to 2,056 s each on 32 vCPUs (AMD EPYC).", "r²SCAN single point with optical matrix elements, in VASP, 6 runs (208 atoms): 614 to 1,549 s each on 32 vCPUs (AMD EPYC).", "PBEsol single point with optical matrix elements, in VASP, 6 runs (208 atoms): 307 to 980 s each on 32 vCPUs (AMD EPYC, Intel Xeon).", "LDA single point with optical matrix elements, in VASP, 6 runs (208 atoms): 200 to 1,304 s each on 32 vCPUs (AMD EPYC)."]}